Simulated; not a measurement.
{"formula": "Ba2ScInS5", "space_group": "Cmc2_1", "property": "lattice thermal conductivity", "of": {"temperature_K": 300}, "method": {"name": "the phonons' Boltzmann equation with three-phonon, four-phonon and isotope scattering, and wave-like tunnelling between branches, on forces from r²SCAN+rVV10", "program": "The DFT code, phono3py 4.13 and FourPhonon 1.3, with our own scripts for the force constants", "known_error": "In our test of r²SCAN near 300 K on 44 crystals that are bonded in three dimensions, it lay typically 13% above single crystals' measured values and 50% above polycrystals', and one in ten was off by a factor of 2."}, "notes": ["The crystal is taken as perfectly ordered, and any mixing of its elements on one kind of site, as in a solid solution, would usually lower the conductivity, and greatly if their masses differ widely.", "The conductivity is a mean over directions, for the perfect lattice as it is at 0 K, whether or not that survives to this temperature.", "The force constants were fitted to the forces in 78 randomly displaced supercells, with Born charges found by perturbation theory with r²SCAN.", "The strongest bonds set the cubic forces' share, which says little of a loosely held atom.", "The carriers' medians are weighted by the heat that each mode carries, and that of the free path needn't be the product of the other two. These medians follow whichever modes still carry the heat, so more scattering can raise them.", "The carriers' speed along a direction is only its part that way, and the figures that name no direction are of the mean.", "Branches are counted from the lowest at each wavevector.", "The phonons' mesh has 390 wavevectors, and a listed mode's share of the heat is that of all its equivalent wavevectors together. The modes nearest Γ also stand for the longer waves that the mesh misses, so their shares, and those of the lowest frequencies, depend on the mesh.", "Tunnelling between branches is in the conductivity, and is left out of the shares of the heat and of the medians.", "An element's sites are numbered in the order in which the structure lists them.", "Wavevectors q are in the reciprocal axes of the conventional cell.", "The remaining notes are on the crystal's structure and ground state.", "The gap in r²SCAN+rVV10 is typically 20 to 30% too narrow, by our tests."], "structure": {"cell": {"a": 4.031, "b": 17.85, "c": 12.78}, "sites": [["Ba", "4a", 0, 0.1171, 0], ["Ba", "4a", 0, 0.1361, 0.3744], ["Sc", "4a", 0, 0.2141, 0.6648], ["In", "4a", 0, 0.4469, 0.2399], ["S", "4a", 0, 0.0554, 0.6285], ["S", "4a", 0, 0.2893, 0.0367], ["S", "4a", 0, 0.3112, 0.3048], ["S", "4a", 0, 0.3511, 0.6832], ["S", "4a", 0, 0.4955, 0.9094]], "relaxed_in": "r²SCAN+rVV10", "starting_structure": "a calculated one from the Alexandria database"}, "values": {"conductivity_W_per_m_K": 2.2, "conductivity_by_axis_W_per_m_K": {"a": 3.3, "b": 1.3, "c": 1.9}, "isotopically_pure_conductivity_W_per_m_K": 2.2, "conductivity_in_100_nm_grains_W_per_m_K": 1.5, "conductivity_by_axis_within_one_100_nm_grain_W_per_m_K": {"a": 2.5, "b": 0.88, "c": 1.2}, "frequency_below_which_heat_is_carried_in_100_nm_grains_cm-1": {"50%": 51, "90%": 148}, "percent_of_heat_by_the_lowest_three_branches_in_100_nm_grains": 50, "lattice_thermal_diffusivity_mm2_per_s": 1.4, "isochoric_heat_capacity_MJ_per_m3_K": 1.51, "heat_carriers": {"median_free_path_nm": 33, "median_speed_km_per_s": 2.2, "median_lifetime_ps": 12, "percent_of_heat_capacity_that_carries_half_the_heat": 0.81}, "heat_carriers_along_the_best_direction": {"median_speed_km_per_s": 1.7, "median_lifetime_ps": 9.4, "percent_of_heat_capacity_that_carries_half_the_heat": 1.2}, "heat_carriers_along_the_worst_direction": {"median_speed_km_per_s": 1.7, "median_lifetime_ps": 18, "percent_of_heat_capacity_that_carries_half_the_heat": 0.19}, "frequency_below_which_heat_is_carried_cm-1": {"50%": 39, "90%": 113}, "percent_of_heat_by_frequency_cm-1": {"0 to 20": 15, "20 to 40": 37, "40 to 60": 20, "60 to 80": 11, "80 to 100": 6, "100 to 120": 4, "120 to 140": 1, "140 to 160": 2, "160 to 180": 2, "over 180": 4}, "percent_of_heat_by_branch": {"1": 23, "2": 18, "3": 21, "4": 5, "5": 5, "6": 2, "7 to 54": 26}, "modes_that_carry_the_most_heat": [{"branch": 3, "at": "q = (0, 0, 1/5)", "equivalent_wavevectors": 2, "frequency_cm-1": 22, "speed_km_per_s": 4.1, "lifetime_ps": 56, "percent_of_heat": 3.4}, {"branch": 3, "at": "q = (1/13, 0, 0)", "equivalent_wavevectors": 2, "frequency_cm-1": 31, "speed_km_per_s": 4.6, "lifetime_ps": 31, "percent_of_heat": 3.2}, {"branch": 1, "at": "q = (1/13, 0, 1/5)", "equivalent_wavevectors": 4, "frequency_cm-1": 20, "speed_km_per_s": 2.3, "lifetime_ps": 74, "percent_of_heat": 3.0}, {"branch": 3, "at": "q = (1/13, 1/3, 1/5)", "equivalent_wavevectors": 8, "frequency_cm-1": 45, "speed_km_per_s": 3.9, "lifetime_ps": 12, "percent_of_heat": 2.4}, {"branch": 3, "at": "q = (0, 1/3, 1/5)", "equivalent_wavevectors": 4, "frequency_cm-1": 34, "speed_km_per_s": 3.8, "lifetime_ps": 22, "percent_of_heat": 2.3}, {"branch": 1, "at": "q = (0, 0, 1/5)", "equivalent_wavevectors": 2, "frequency_cm-1": 13, "speed_km_per_s": 2.5, "lifetime_ps": 100, "percent_of_heat": 2.3}, {"branch": 2, "at": "q = (0, 1/3, 0)", "equivalent_wavevectors": 2, "frequency_cm-1": 16, "speed_km_per_s": 2.6, "lifetime_ps": 69, "percent_of_heat": 2.1}, {"branch": 1, "at": "q = (1/13, 0, 0)", "equivalent_wavevectors": 2, "frequency_cm-1": 17, "speed_km_per_s": 2.7, "lifetime_ps": 59, "percent_of_heat": 2.0}], "heat_capacity_weighted_anharmonic_linewidth_percent_of_frequency": 2.1, "cubic_forces_at_classical_thermal_displacements_percent_of_harmonic": 20, "four_phonon_percent_of_heat_carrying_phonons_scattering": 6, "tunnelling_percent_of_conductivity": 7}, "ground_state": {"method": "r²SCAN+rVV10", "program": "dft", "energy_above_hull_meV_per_atom": 14, "magnetic_order": "none"}, "notes_on_the_results": {"notes": ["The conductivity would be 6% higher without four-phonon scattering, and 2% lower in the relaxation-time approximation.", "Our own correction for the longest sound waves, which phono3py's mesh samples poorly, gives 14% of the conductivity.", "The grains' walls are taken to scatter every phonon. The conductivity in grains includes 0.16 W/(m K) of tunnelling, which was calculated again with the walls' scattering added to the modes' widths. The values by axis within one grain include tunnelling.", "Tunnelling isn't calculated again for the mean values without four-phonon scattering and with one isotope of each element, but is held at 0.16 W/(m K).", "By the fitted force constants, the lowest optical mode at Γ is 54 cm⁻¹, moving the atoms mostly along b, with 60% of its kinetic energy on Ba (37% on Ba2 and 22% on Ba1), 27% on In and 13% on S; and the lowest mode of the waves that double the cell, at q = (0, 0, 1/2), is 32 cm⁻¹, moving the atoms mostly along b, with 49% of its kinetic energy on Ba (26% on Ba2 and 23% on Ba1), 24% on S and 20% on In. Under 40 cm⁻¹ the fit can be off by tens of cm⁻¹, and can hide a weak instability. A mode can be low because its atoms are heavy, so these shares needn't show which atom is held most loosely.", "A separate calculation of its harmonic spectrum, by frozen waves, found no imaginary mode at its own wavevectors."]}, "run_times": {"this_property": ["Drawing of randomly displaced supercells: 2 s on 4 vCPUs (AMD EPYC).", "r²SCAN+rVV10 single point, 82 runs: from 12 s (72 atoms, 4 k-points) to 47 s (90 atoms, 12 k-points) on 16 vCPUs, summing to 25 min.", "r²SCAN DFPT permittivity and Born charges with their ground state (18 atoms, 40 k-points, further k-points of its own for the field's response): 39 s on 16 vCPUs (AMD EPYC).", "phono3py and FourPhonon, phonon Boltzmann transport with three-phonon scattering and randomly sampled four-phonon processes, after a fit of force constants to given forces (18 atoms, 390 three-phonon q-points): 4.2 min on 16 vCPUs (AMD EPYC).", "Together these used 8.0 vCPU-hours."]}}